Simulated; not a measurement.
{"formula": "AuAlTe2", "space_group": "Ibam", "property": "infrared spectrum", "method": {"name": "r²SCAN+rVV10, from the harmonic vibrations at Γ and the Born charges, with the response to a field in r²SCAN", "program": "dft", "known_error": "In our tests of r²SCAN on 200 measured infrared and Raman lines of 41 crystals, half of the frequencies were within 1.6% and nine in ten within 7%, soft ones worst, but no intensity was compared with a measurement."}, "notes": ["By symmetry, the optical modes are 2Ag + 3B1g + 2B2g + 2B3g, seen in Raman spectra alone; 2B1u + 4B2u + 4B3u, seen in infrared spectra alone; and 2Au, seen in neither.", "Only a few kinds of bond are examined in naming a mode's motion, so it may also stretch others.", "The lines are at their harmonic, transverse frequencies. Stability away from Γ wasn't calculated. Intensities are areas, averaged over directions and for a mole of the formula as it's written. A relative one has the largest as 100, and is null where symmetry forbids the line. Brackets give the direction of the field that is absorbed. Only the main shares of the kinetic energy are given.", "The values leave out spin–orbit coupling.", "The remaining notes are on the crystal's structure and ground state.", "Without spin–orbit coupling, a narrow gap in r²SCAN+rVV10 of a compound of Sb, Te, Hg or Tl can be too wide as well as too narrow."], "caution": "The crystal's structure or ground state is in some doubt; see the notes after the results.", "structure": {"cell": {"a": 7.119, "b": 9.928, "c": 6.623}, "sites": [["Au", "4c", 0, 0, 0], ["Al", "4b", 0.5, 0, 0.25], ["Te", "8j", 0.2004, 0.3496, 0]], "relaxed_in": "r²SCAN+rVV10", "starting_structure": "a calculated one from the Open Quantum Materials Database"}, "values": {"infrared_active_lines": 10, "strongest_line_cm-1": 289, "its_intensity_km_per_mol": 369, "total_intensity_km_per_mol": 750, "highest_polar_longitudinal_frequency_cm-1": 327, "lines": [{"frequency_cm-1": 29, "symmetry": "Au", "relative_intensity": null, "raman_active": false, "kinetic_energy": "Au 100%"}, {"frequency_cm-1": 38, "symmetry": "B3u (∥ a)", "relative_intensity": 0, "raman_active": false, "kinetic_energy": "Au 88%"}, {"frequency_cm-1": 44, "symmetry": "B2u (∥ b)", "relative_intensity": 0, "raman_active": false, "kinetic_energy": "Au 65%, Te 29%"}, {"frequency_cm-1": 52, "symmetry": "B1u (∥ c)", "relative_intensity": 0, "raman_active": false, "kinetic_energy": "Au 59%, Te 37%"}, {"frequency_cm-1": 63, "symmetry": "B2u (∥ b)", "relative_intensity": 0, "raman_active": false, "kinetic_energy": "Te 51%, Au 45%"}, {"frequency_cm-1": 71, "symmetry": "B2g", "relative_intensity": null, "raman_active": true, "kinetic_energy": "Te 88%"}, {"frequency_cm-1": 80, "symmetry": "B3u (∥ a)", "relative_intensity": 0, "raman_active": false, "kinetic_energy": "Te 74%, Au 17%"}, {"frequency_cm-1": 80, "symmetry": "B3g", "relative_intensity": null, "raman_active": true, "kinetic_energy": "Te 87%"}, {"frequency_cm-1": 106, "symmetry": "B1g", "relative_intensity": null, "raman_active": true, "kinetic_energy": "Te 93%"}, {"frequency_cm-1": 119, "symmetry": "Au", "relative_intensity": null, "raman_active": false, "kinetic_energy": "Te 100%"}, {"frequency_cm-1": 137, "symmetry": "Ag", "relative_intensity": null, "raman_active": true, "kinetic_energy": "Te 100%"}, {"frequency_cm-1": 144, "symmetry": "B1g", "relative_intensity": null, "raman_active": true, "kinetic_energy": "Te 99%", "motion": "stretches Au–Te"}, {"frequency_cm-1": 152, "symmetry": "Ag", "relative_intensity": null, "raman_active": true, "kinetic_energy": "Te 100%"}, {"frequency_cm-1": 183, "symmetry": "B3u (∥ a)", "relative_intensity": 3, "raman_active": false, "kinetic_energy": "Au 53%, Te 47%", "motion": "stretches Au–Te"}, {"frequency_cm-1": 186, "symmetry": "B2u (∥ b)", "relative_intensity": 0, "raman_active": false, "kinetic_energy": "Te 51%, Au 49%", "motion": "stretches Au–Te"}, {"frequency_cm-1": 252, "symmetry": "B3g", "relative_intensity": null, "raman_active": true, "kinetic_energy": "Al 87%", "motion": "stretches Al–Te"}, {"frequency_cm-1": 277, "symmetry": "B2g", "relative_intensity": null, "raman_active": true, "kinetic_energy": "Al 88%", "motion": "stretches Al–Te"}, {"frequency_cm-1": 289, "symmetry": "B1u (∥ c)", "relative_intensity": 100, "raman_active": false, "kinetic_energy": "Al 90%", "motion": "stretches Al–Te"}, {"frequency_cm-1": 297, "symmetry": "B3u (∥ a)", "relative_intensity": 79, "raman_active": false, "kinetic_energy": "Al 85%", "motion": "stretches Al–Te"}, {"frequency_cm-1": 320, "symmetry": "B2u (∥ b)", "relative_intensity": 21, "raman_active": false, "kinetic_energy": "Al 85%, Te 15%", "motion": "stretches Al–Te"}, {"frequency_cm-1": 356, "symmetry": "B1g", "relative_intensity": null, "raman_active": true, "kinetic_energy": "Al 92%", "motion": "stretches Al–Te"}]}, "ground_state": {"method": "r²SCAN+rVV10", "program": "dft", "energy_above_hull_meV_per_atom": 7, "magnetic_order": "none"}, "notes_on_the_results": {"notes": ["The Born charges, as means over directions and each element's atoms, are 0.38 for Au, 2.33 for Al and −1.36 for Te. A line's dipole needn't follow from the mean Born charges, since their principal values run from 0.05 to 0.95 for Au, from 1.35 to 3.03 for Al and from −1.88 to −0.62 for Te.", "The remaining notes are on the crystal's structure and ground state.", "Learned potentials relaxed some other structures of this formula and put them higher, and DFT didn't calculate them, so one may still be lower."]}, "run_times": {"this_property": ["r²SCAN+rVV10 finite-difference Γ-point phonons with their ground state (8 atoms, 5×5×5 k-mesh): 78 s on 4 vCPUs (AMD EPYC 9R45).", "r²SCAN DFPT permittivity and Born charges with their ground state (8 atoms, 5×5×5 k-mesh, 7×7×7 k-mesh for the density and further k-points of its own for the field's response): 47 s on 16 vCPUs (AMD EPYC).", "Together these used 18 vCPU-minutes."]}}